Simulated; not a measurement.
{"formula": "La2BeSiN", "space_group": "P2_1/m", "property": "electric field gradients and quadrupole couplings", "method": {"name": "r²SCAN", "program": "dft", "known_error": "In our tests on 74 crystals, 83 quadrupole couplings of various elements lay typically 10% from the measured ones, and within 25% four times in five, though small ones can be far off."}, "notes": ["The gradients are for atoms at rest. Vzz is the tensor's principal value of largest size. A coupling is the size of eQVzz/h, for the isotope's tabulated quadrupole moment Q (Stone, IAEA, INDC(NDS)-0833, 2021). A site's number counts its element's sites in the structure's order."], "caution": "Some of these results are doubtful; see the notes after them.", "values": {"sites": {"La1": {"Vzz_1e21_V_per_m2": 5.38, "asymmetry": 0.33, "isotope": "139La", "quadrupole_coupling_size_MHz": 26.8, "highest_NQR_line_MHz": 5.68}, "La2": {"Vzz_1e21_V_per_m2": -6.0, "asymmetry": 0.08, "isotope": "139La", "quadrupole_coupling_size_MHz": 29.9, "highest_NQR_line_MHz": 6.4}, "Be": {"Vzz_1e21_V_per_m2": -0.7, "asymmetry": 0.88, "isotope": "9Be", "quadrupole_coupling_size_MHz": 0.896, "highest_NQR_line_MHz": 0.502}, "Si": {"Vzz_1e21_V_per_m2": -0.74, "asymmetry": 0.34}, "N": {"Vzz_1e21_V_per_m2": -1.99, "asymmetry": 0.57, "Vzz_axis": "towards a neighbouring Be", "isotope": "14N", "quadrupole_coupling_size_MHz": 0.982, "highest_NQR_line_MHz": 0.876}}}, "structure": {"cell": {"a": 6.503, "b": 3.93, "c": 8.4, "beta": 108.6}, "sites": [["La", "2e", 0.2089, 0.25, 0.3926], ["La", "2e", 0.2139, 0.25, 0.9603], ["Be", "2e", 0.555, 0.25, 0.758], ["Si", "2e", 0.6498, 0.25, 0.2928], ["N", "2e", 0.8181, 0.25, 0.8297]], "relaxed_in": "r²SCAN", "starting_structure": "a calculated one from the Alexandria database"}, "ground_state": {"method": "r²SCAN", "program": "dft", "energy_above_hull_meV_per_atom": 0, "magnetic_order": "none"}, "notes_on_the_results": {"notes": ["By Löwdin's projections, N's p orbital along the axis of Vzz holds 1.42 electrons, and the two across it 1.36 each on average. These counts move charge from anions to cations, so they compare only between sites with like neighbours, and to about 0.03 electron. In our tests an imbalance of under 0.2 electron followed the gradient poorly.", "At La1, La2, Be and Si, a coarser mesh of k-points may change the gradient by up to a quarter, or by 0.04 × 10²¹ V/m² where it is small.", "Where the asymmetry is near 1, Vzz's sign and axis say little."]}, "run_times": {"this_property": ["r²SCAN single point with electric field gradients, 2 runs (10 atoms): 8 s (968 k-points) and 14 s (1,960 k-points) on 16 vCPUs (AMD EPYC).", "r²SCAN single point (10 atoms, 432 k-points): 12 s on 16 vCPUs (Intel Xeon).", "Together these used 9.1 vCPU-minutes."]}}